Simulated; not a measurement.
{"formula": "MgZrAs2", "space_group": "R-3m", "property": "plasma frequency and Fermi velocity", "method": {"name": "r²SCAN", "program": "The DFT code and BoltzTraP2 26.3.1", "known_error": "In our tests on 28 metals, its plasma frequencies missed the measured ones by 13% in the median and were mostly too high, most of all in the magnets Fe and FeSn, at 1.7 and 2.6 times the measured."}, "notes": ["BoltzTraP2 interpolated the bands from 663 irreducible k-points. The sums over the Fermi surface are at 300 K, without spin–orbit coupling. The plasma frequency is Drude's, unscreened. All electrons are taken to have one mean free path λ, which isn't calculated. Correlations that make electrons heavier are left out."], "values": {"plasma_frequency_eV": 2.63, "rms_fermi_velocity_1e5_m_per_s": 5.8, "resistivity_times_mean_free_path_1e-16_ohm_m2": 42.2, "lowest_plasma_frequency_eV": 2.35, "highest_plasma_frequency_eV": 2.75, "resistivity_times_mean_free_path_along_best_axis_1e-16_ohm_m2": 39.0, "resistivity_times_mean_free_path_along_worst_axis_1e-16_ohm_m2": 50.5}, "structure": {"cell": {"a": 3.875, "c": 19.231}, "sites": [["Mg", "3a", 0, 0, 0], ["Zr", "3b", 0, 0, 0.5], ["As", "6c", 0, 0, 0.249]], "relaxed_in": "r²SCAN", "starting_structure": "a calculated one from the Alexandria database"}, "ground_state": {"method": "r²SCAN", "program": "dft", "energy_above_hull_meV_per_atom": 35, "magnetic_order": "none"}, "notes_on_the_results": {"notes": ["The plasma frequency is 2.75 eV in the ab plane and 2.35 along c, with a root mean square of 2.63. On their own k-mesh, these sums have 0.16 states per eV and atom at the Fermi level.", "The resistivity times λ is 39.0 × 10⁻¹⁶ Ω m² in the ab plane and 50.5 along c, with a harmonic mean of 42.2."]}, "run_times": {"this_property": ["r²SCAN single point with band energies, 5 runs (4 atoms, 500 k-points): from 6 s (bands at 98 k-points) to 13 s (bands at 320 k-points) on 4 vCPUs, summing to 50 s.", "BoltzTraP2, band interpolation and Boltzmann transport, 3 runs (4 atoms, 4 bands): from 6 s (98 irreducible k-points) to 8 s (290 irreducible k-points) on 4 vCPUs (AMD EPYC), summing to 21 s.", "Together these used 4.7 vCPU-minutes."]}}